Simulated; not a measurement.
{"formula": "RbCdSnBr6", "space_group": "P-31c", "property": "magnetic ground state among collinear orders", "method": {"name": "r²SCAN+rVV10", "program": "dft", "known_error": "On insulators without a U in our tests, it told rightly whether a magnet has a net moment or is an antiferromagnet in 124 of 135, missed measured ordered moments by 0.4 μB on average, and gave an order to 9 of 22 that really have none. Its competing phases and elements may have used any of our builds. Put on one zero, their energies agreed within 0.13 meV per atom in nine of ten, but about one magnetic run in fifty ended in another state."}, "notes": ["The moments are spins alone, and a site's is that within a sphere whose radius is about 0.4 of its atom's shortest bond.", "The values with spin–orbit coupling rest on a further run, with no atom moved and the spins started along c. All the others leave it out.", "The nearest spins form triangles, whose three spins can't all be opposed. So a non-collinear order, which this search leaves out, may be lower."], "caution": "Some of these results are doubtful; see the notes after them.", "structure": {"cell": {"a": 7.163, "c": 14.647}, "sites": [["Rb", "2b", 0, 0, 0], ["Cd", "2c", "1/3", "2/3", 0.25], ["Sn", "2d", "2/3", "1/3", 0.25], ["Br", "12i", 0.0008, 0.3736, 0.1394]], "relaxed_in": "r²SCAN+rVV10", "starting_structure": "a calculated one from the Alexandria database"}, "values": {"magnetic_order": "antiferromagnetic", "kind_of_order_is_decided_in_this_method": true, "net_moment_μB_per_formula_unit": 0.0, "site_moments_μB": {"Sn": [0.24, -0.24], "Br": [0.09, -0.09]}, "with_spin_orbit": {"sizes_of_spin_moments_μB": {"Sn": 0.24}}, "without_it_on_the_same_k_points": {"sizes_of_spin_moments_μB": {"Sn": 0.24}}, "list_of_orders": [{"order": "the ground state's order (spins opposed in 2/3 of the Sn–Sn pairs at 7.16 Å and 1/3 at 8.41 Å)", "energy_meV_per_magnetic_atom": -1.9}, {"order": "spins opposed in 2/3 of the Sn–Sn pairs at 7.16 Å and half at 8.41 Å", "energy_meV_per_magnetic_atom": -1.7}, {"order": "spins opposed in 2/3 of the Sn–Sn pairs at 7.16 Å and 2/3 at 8.41 Å", "energy_meV_per_magnetic_atom": -1.4}, {"order": "spins opposed in none of the Sn–Sn pairs at 7.16 Å and all at 8.41 Å", "energy_meV_per_magnetic_atom": -0.5}, {"order": "parallel spins", "energy_meV_per_magnetic_atom": 0}]}, "ground_state": {"method": "r²SCAN+rVV10", "program": "dft", "energy_above_hull_meV_per_atom": 100}, "notes_on_the_results": {"notes": ["By their coarse meshes of k-points, the list's energies can be several meV off.", "Spins are opposed in 2/3 of the Sn–Sn pairs at 7.16 Å and in 1/3 at 8.41 Å. The spins form (100) layers 2.1 to 4.1 Å apart, two up and two down. With its spins parallel, the net moment is 1.00 μB per formula unit, which counts the spin outside the spheres too. The spins lie 7.2 Å or more apart and hardly couple, so they would be paramagnetic at all but the lowest temperatures.", "This is the lowest state found from seven collinear starts. The list's distances and energies, per Sn, are from rougher runs with fewer k-points, on the structure relaxed from parallel spins. With the full k-points, and relaxed only where that promised a gain, this state lies 1.9 meV per Sn below parallel spins. Relaxing this order promised next to no gain, so its structure is the one to which the parallel start relaxed. The list leaves out further states, from −0.3 up.", "In r²SCAN+rVV10, a gap as narrow as this crystal's is often half the real one, or less.", "By the formula's charges, its Sn has a partly filled s shell, so in the real crystal those ions may split into two valences, and have no moments. In our tests the lowest forms of BaBiO₃, SrBiO₃ and BiO₂ had two Bi sites and no moments."]}}